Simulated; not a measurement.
{"formula": "RbCuCl3", "space_group": "Pbcn", "property": "relaxed structure and formation energy", "method": {"name": "r²SCAN+rVV10", "program": "dft"}, "notes": ["A learned potential took the relaxation's first steps, and DFT finished it. No distortion of lower symmetry was looked for, except any that an order of spins or orbitals brings, so the crystal may be unstable against one.", "In our tests the cohesive energies of 22 transition metals missed by 0.4 eV per atom on average, and a compound carries its elements' errors in proportion.", "A label such as Cl1 counts that element's sites, in the structure's order.", "The formation energy is relative to bcc Rb, fcc Cu and Cl₂ molecules.", "A real form can lie above another if it is made at high pressure or temperature. DFT can also misrank two forms, as r²SCAN puts rutile above anatase, and hcp Co above bcc.", "Its gap is called direct or indirect in the zone of the magnetic cell, which is twice as large as the crystal's primitive cell and folds its bands.", "Without a U, the gap in r²SCAN+rVV10 of a compound with moments on an open d shell can be several times too narrow.", "r²SCAN+rVV10 can choose the wrong magnetic order, or give one to a crystal that really has none."], "structure": {"cell": {"a": 6.929, "b": 11.706, "c": 6.082}, "sites": [["Rb", "4c", 0, 0.3361, 0.25], ["Cu", "4a", 0, 0, 0], ["Cl", "4c", 0, 0.8474, 0.25], ["Cl", "8d", 0.2454, 0.0851, 0.193]], "relaxed_in": "r²SCAN+rVV10", "before_relaxation": {"source": "a calculated one from the Materials Project", "space_group": "Pbcn", "cell": {"a": 7.046, "b": 11.808, "c": 6.227}, "sites": [["Rb", "4c", 0, 0.3384, 0.25], ["Cu", "4a", 0, 0, 0], ["Cl", "4c", 0, 0.8525, 0.25], ["Cl", "8d", 0.2422, 0.0858, 0.1828]]}}, "values": {"formation_energy_eV_per_atom": -1.436, "energy_above_hull_meV_per_atom": 16, "cohesive_energy_eV_per_atom": 3.22, "band_gap_eV": 0.97, "gap_is_direct": false, "least_direct_gap_eV": 1.0, "density_g_per_cm3": 3.44, "volume_Å3_per_atom": 24.67, "magnetic_order": "antiferromagnetic", "kind_of_order_is_decided_in_this_method": true, "net_moment_μB_per_formula_unit": 0.0, "dimensions_of_bonding": 3, "is_polar": false, "nearest_neighbours_Å": {"Cu–Cl": 2.29, "Rb–Cl": 3.35}, "neighbours": {"Rb": "12 Cl at 3.35 to 3.93 Å [RbCl₁₂ anticuboctahedron]", "Cu": "6 Cl (2 at 2.29, 2 at 2.35 and 2 at 2.71 Å) [CuCl₆ octahedron, uneven bonds, angles 80 to 100°]", "Cl1": "2 Cu at 2.35 Å (81° apart) and 4 Rb (2 at 3.47 and 2 at 3.72 Å)", "Cl2": "2 Cu at 2.29 and 2.71 Å (74° apart) and 4 Rb (3 at 3.35 to 3.42 and 1 at 3.93 Å)"}, "shortest_distances_of_other_pairs_Å": {"Cu–Cu": 3.04}, "lowest_mixture_of_other_formulas": [{"formula": "Rb3Cu2Cl7", "space_group": "Ccce", "share_of_atoms": 0.8, "formation_energy_eV_per_atom": -1.595, "structure_is_from": "the Materials Project"}, {"formula": "CuCl2", "space_group": "C2/m", "share_of_atoms": 0.2, "formation_energy_eV_per_atom": -0.804, "structure_is_from": "the Materials Project"}], "energy_above_that_mixture_meV_per_atom": 1}, "measured": ["Measured: volume 25.63 Å³/atom (diffraction)."], "notes_on_the_results": {"notes": ["The hull is built from a list of measured and predicted phases of these elements, in the same method. Most of those were relaxed by a learned potential and then loosely by DFT, which in a few left the potential's cell as it was. Where a further search of such a phase's structure and magnetic order ended lower and lowers the hull, that result counts.", "Through its 6 Cl, Cu shares faces with 2 Cu. That count leaves out Rb.", "The crystal lies 16 meV per atom above another structure of this formula, one from the Materials Project in space group I4/mcm. That structure has a formation energy of −1.451 eV per atom and 23.5 Å³ per atom, and is listed with 10 atoms in its primitive cell. On its own mesh of k-points, that structure's gap is 0.3 eV in r²SCAN+rVV10 (a full calculation may find another magnetic order, and a gap that differs by about 1 eV).", "The relaxed crystal is itself among the listed phases, one from the Materials Project, and the Materials Project or the COD lists a sample in its space group."], "on_the_method": {"known_error": "On compounds with a large volume per atom in our tests, it missed measured formation enthalpies by 0.06 eV per atom and volumes by 1.7% on average. Its competing phases and elements may have used any of our builds. Put on one zero, their energies agreed within 0.13 meV per atom in nine of ten, but about one magnetic run in fifty ended in another state."}}, "run_times": {"relaxation_and_ground_state": ["r²SCAN+rVV10 single point, 2 runs (20 atoms): 16 s (48 k-points, light settings) and 29 s (18 k-points, spin-polarised) on 4 vCPUs (AMD EPYC).", "r²SCAN+rVV10 single point, 20 runs (spin-polarised): from 10 s (20 atoms, 48 k-points, light settings) to 36 s (40 atoms, 40 k-points) on 16 vCPUs (AMD EPYC), summing to 6.1 min.", "r²SCAN+rVV10 relaxation (20 atoms, 36 k-points, spin-polarised, 6 steps): 14 s on 16 vCPUs (AMD EPYC).", "r²SCAN+rVV10 single point with band energies, 3 runs (40 atoms, 40 k-points, spin-polarised): from 42 s (bands at 7 k-points) to 5.3 min (bands at 36 k-points) on 16 vCPUs, summing to 8.8 min.", "Together these used 4.1 vCPU-hours."]}}